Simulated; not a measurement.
{"title": "The residual resistivity of WSi2 (C11b) with P on sites of Si, 3.2 for each 100 of all its sites, which is 5% of its Si sites", "composition, at.%": {"W": 33.3, "Si": 63.5, "P": 3.2}, "the perfect crystal": "WSi2 (C11b), I4/mmm (139)", "series": ["The residual resistivity of WSi2 (C11b) with P on sites of Si", "The residual resistivity of WSi2 (C11b) with defects, about 3 for each 100 of all the crystal's sites", "The residual resistivity of silicides with P on sites of Si, about 3 for each 100 of all the crystal's sites"], "method": "The Kubo–Greenwood formula, summed by our own script on the levels and velocities of plane-wave PAW DFT in VASP 6.6.1, in r²SCAN, PBEsol and LDA, all on structures that PBEsol relaxed at 400 eV on 2×2×2 k-points. Each method has one self-consistent run on each cell, on 8 other inequivalent k-points, at 400 eV, with a Gaussian smearing of 0.1 eV and the PBE PAW datasets Si, P and W. The runs have no spin, and no moments were tried. A periodic cell conducts perfectly by itself, so each one's conductivity, as a mean over directions, was summed with an added scattering rate η of 0.1 to 0.5 eV (a Lorentzian's half width), and fitted to 1/(ρ + aη) + cη. The result is the cells' mean ρ, and the extrapolation is our own. The atoms are at rest, so it leaves out phonons, as well as grain boundaries, surfaces, spin–orbit coupling and localisation beyond the cell.", "structures found by": "Three supercells of different shapes each had 63 W and 126 Si sites. In each, 6 random Si atoms were replaced by P. Each cell was shaken and relaxed on the learned potential PET-MAD, and PBEsol then relaxed its atoms and its cell. The disorder is frozen in, and wasn't annealed. We didn't calculate whether the crystal would hold so much, or would hold it in this form, so a real film may instead have other defects, clusters or a second phase.", "our tests": "We compared about 680 of our results with about 3 defects for each 100 sites, in PBEsol, with the dilute limit by another method and program, which they needn't match exactly. In hosts with ample carriers, about 530 defects with no spin gave a median of 0.99 times that limit, with four fifths between 0.78 and 1.22 times, and all between 0.3 and 2.5. Another 70 weak scatterers, whose limit is under 5 µΩ·cm, gave 0.8 to 2.3 times, and 34 that were run with spin 0.2 to 1.9. In semimetals and other hosts with few carriers, 46 gave 0.1 to 3.3 times. That leaves out the cases that we call unresolved and ten whose guests lay in another place, and no larger amount was compared. The functionals share these errors, so their spread is no bound on them.", "lab check": "This method narrowly passed its lab check on crystals. r²SCAN (or PBEsol, for three with moments) was off by a factor of 1.32 on average, where our limit for passing is 1.35, against the measured residual resistivities of 21 crystals with 2 to 26% of vacancies or solutes. It gave 0.6 to 1.3 times the measured value, but 3.5 times for one nitride whose perfect crystal is unstable. It put in the right order all ten pairs that differ only in amount, and whose measured values differ by over 20%. None had interstitials or exchanged atoms, and none was of NiAl, TiN, Ru, Mo, Rh or Ir.", "doubts": ["The perfect crystal should give zero, but gives 1.3 µΩ·cm in r²SCAN, 1.2 µΩ·cm in PBEsol and 1.2 µΩ·cm in LDA, as the fit can take low transitions between a crystal's own bands for scattering. This value may be too high by about as much.", "Some of these results are doubtful; see the notes after them."], "the methods' range, as % of their mean": 19, "each element's rough share of the states at the Fermi level within the atoms' spheres, in r²SCAN, %": {"W": 71, "Si": 26, "P": 3}, "the first cell": {"vectors, Å": [[-11.204, 4.8, 3.908], [6.402, 9.599, 7.815], [1.601, 7.999, -11.723]], "atoms, Å": [["Si", 1.6, 8.0, -9.11], ["Si", 1.6, 8.0, -6.52], ["Si", -1.6, 11.19, -9.11], ["Si", -1.58, 11.21, -6.53], ["Si", -1.59, 4.8, -1.3], ["Si", -1.6, 4.8, 1.29], ["Si", 0.0, 6.4, -5.2], ["Si", 0.0, 6.4, -2.61], ["Si", 1.6, 11.2, -9.11], ["Si", 1.6, 11.2, -6.52], ["Si", 1.6, 4.8, -1.29], ["Si", 1.58, 4.79, 1.3], ["Si", -6.41, 12.8, -5.2], ["Si", -6.41, 12.8, -2.61], ["Si", -6.4, 6.4, 2.61], ["Si", -4.81, 14.39, -6.52], ["Si", -4.8, 8.01, -1.3], ["Si", -4.8, 8.0, 1.29], ["Si", -3.2, 9.6, -2.57], ["Si", -3.2, 12.81, -5.2], ["Si", -3.2, 12.8, -2.62], ["Si", -3.2, 6.4, 2.61], ["Si", -3.2, 6.4, 5.2], ["Si", -1.6, 8.0, -1.29], ["Si", -1.6, 8.0, 1.29], ["Si", 0.01, 9.6, -5.2], ["Si", 0.0, 9.6, -2.61], ["Si", 0.0, 12.8, -5.2], ["Si", 0.0, 12.8, -2.61], ["Si", 0.0, 6.4, 2.62], ["Si", -0.01, 6.4, 5.21], ["Si", 1.6, 8.0, -1.29], ["Si", 1.58, 7.99, 1.29], ["Si", 3.2, 9.6, -5.2], ["Si", 3.2, 9.6, -2.6], ["Si", 3.19, 12.78, -5.19], ["Si", 3.21, 12.8, -2.61], ["Si", 3.18, 6.4, 2.58], ["Si", -8.0, 11.2, -1.3], ["Si", -8.0, 11.2, 1.29], ["Si", -6.42, 15.98, -5.19], ["Si", -6.4, 15.99, -2.61], ["Si", -6.4, 9.6, 2.57], ["Si", -4.8, 11.2, -1.3], ["Si", -4.8, 11.2, 1.29], ["Si", -3.19, 15.98, -5.19], ["Si", -3.2, 16.0, -2.62], ["Si", -3.2, 9.6, 2.62], ["Si", -3.19, 9.59, 5.21], ["Si", -1.6, 11.2, -1.29], ["Si", -1.6, 11.2, 1.3], ["Si", 0.0, 15.99, -5.2], ["Si", 0.0, 16.0, -2.61], ["Si", -0.01, 9.6, 2.61], ["Si", 0.0, 9.6, 5.2], ["Si", 1.6, 11.2, -1.29], ["Si", 1.58, 11.22, 1.29], ["Si", 3.19, 16.01, -5.19], ["Si", 3.21, 15.99, -2.61], ["Si", 3.2, 9.61, 5.25], ["Si", 4.8, 11.2, -1.29], ["Si", 4.81, 11.22, 1.28], ["Si", 6.42, 16.01, -5.2], ["Si", 6.4, 15.99, -2.62], ["Si", -6.41, 12.8, 2.62], ["Si", -6.4, 12.8, 5.2], ["Si", -4.8, 14.4, -1.29], ["Si", -4.81, 14.4, 1.29], ["Si", -4.79, 17.58, -1.3], ["Si", -4.81, 17.6, 1.29], ["Si", -4.8, 11.19, 6.54], ["Si", -4.79, 11.2, 9.11], ["Si", -3.2, 12.8, 2.57], ["Si", -1.6, 14.4, -1.3], ["Si", -1.6, 14.4, 1.29], ["Si", -1.6, 17.59, -1.29], ["Si", -1.6, 17.6, 1.29], ["Si", -1.58, 11.18, 6.53], ["Si", -1.6, 11.2, 9.11], ["Si", 0.0, 12.8, 2.62], ["Si", -0.01, 12.78, 5.2], ["Si", 1.6, 14.4, -1.29], ["Si", 1.6, 14.4, 1.3], ["Si", 1.6, 17.6, -1.29], ["Si", 1.58, 17.58, 1.29], ["Si", 1.6, 11.19, 6.52], ["Si", 3.2, 19.2, -2.6], ["Si", 3.2, 12.81, 2.61], ["Si", 3.22, 12.79, 5.2], ["Si", 4.8, 14.4, -1.31], ["Si", 4.8, 14.4, 1.29], ["Si", 4.8, 17.6, -1.29], ["Si", -1.59, 7.98, -6.53], ["Si", 4.81, 11.2, 6.52], ["Si", -1.6, 1.6, 1.3], ["Si", 6.4, 12.8, 2.61], ["Si", 0.0, 3.2, -2.61], ["Si", -4.8, 14.41, 6.52], ["Si", -4.8, 14.4, 9.1], ["Si", -3.2, 16.0, 2.61], ["Si", -3.2, 16.01, 5.2], ["Si", -3.2, 12.8, 10.42], ["Si", -8.01, 11.2, -6.53], ["Si", -1.59, 14.42, 6.52], ["Si", -8.0, 4.8, 1.29], ["Si", 0.0, 16.0, 2.62], ["Si", -0.01, 16.02, 5.19], ["Si", -4.8, 11.19, -9.11], ["Si", -4.82, 11.21, -6.53], ["Si", -4.8, 4.8, 1.34], ["Si", -3.2, 6.39, -5.2], ["Si", -3.18, 6.42, -2.62], ["Si", -3.2, 19.2, 2.61], ["Si", -9.6, 9.6, -2.62], ["Si", -9.6, 6.4, 2.61], ["Si", -9.61, 6.4, 5.2], ["Si", -8.0, 8.01, -1.29], ["Si", -8.0, 8.0, 1.29], ["Si", -6.41, 9.6, -5.21], ["Si", -6.4, 9.6, -2.62], ["P", -3.2, 9.6, -5.18], ["P", 3.2, 6.39, 5.18], ["P", -6.4, 9.59, 5.18], ["P", 3.2, 9.6, 2.63], ["P", -3.2, 12.8, 5.18], ["P", -4.8, 4.8, -1.27], ["W", -4.8, 14.4, 11.72], ["W", -3.22, 3.22, -0.02], ["W", -1.6, 4.8, -3.9], ["W", 0.0, 6.4, -7.82], ["W", 0.0, 3.2, 0.0], ["W", -9.6, 9.6, 0.0], ["W", -8.0, 4.81, 3.9], ["W", -6.38, 6.38, -0.02], ["W", -4.78, 8.01, -3.92], ["W", -3.2, 9.6, -7.79], ["W", -3.2, 12.8, -7.81], ["W", -3.22, 6.38, -0.02], ["W", -1.62, 8.02, -3.92], ["W", 0.0, 9.6, -7.81], ["W", -1.59, 4.8, 3.9], ["W", 0.0, 6.4, 0.0], ["W", 1.6, 8.0, -3.9], ["W", 3.2, 9.6, -7.82], ["W", 1.62, 4.82, 3.92], ["W", -7.98, 11.18, 3.92], ["W", -8.0, 11.2, -3.91], ["W", -7.98, 8.02, 3.92], ["W", -6.4, 9.6, -0.01], ["W", -4.78, 11.18, -3.92], ["W", -4.82, 8.02, 3.92], ["W", -3.2, 9.6, 0.01], ["W", -1.62, 11.18, -3.92], ["W", -1.6, 8.0, 3.91], ["W", 0.0, 9.6, 0.01], ["W", 1.6, 11.2, -3.9], ["W", 1.64, 8.0, 3.91], ["W", 3.2, 9.6, 0.03], ["W", 4.8, 11.2, -3.91], ["W", 4.77, 7.99, 3.9], ["W", -6.4, 12.8, 0.0], ["W", -4.8, 14.4, -3.91], ["W", -6.42, 9.62, 7.81], ["W", -4.8, 11.19, 3.94], ["W", -3.2, 12.8, -0.01], ["W", -1.6, 14.4, -3.91], ["W", -3.21, 9.6, 7.81], ["W", -1.62, 11.22, 3.93], ["W", 0.0, 12.8, 0.0], ["W", 1.61, 14.4, -3.91], ["W", 0.0, 9.6, 7.82], ["W", 1.61, 11.18, 3.9], ["W", 3.2, 12.8, 0.0], ["W", 4.8, 14.4, -3.94], ["W", 4.8, 17.6, -3.9], ["W", 4.78, 11.17, 3.89], ["W", -4.8, 17.6, 3.9], ["W", -4.78, 14.37, 3.93], ["W", -3.2, 15.99, 0.0], ["W", -3.2, 12.8, 7.79], ["W", -1.62, 14.38, 3.93], ["W", 0.0, 15.99, 0.0], ["W", 0.02, 12.82, 7.8], ["W", 1.59, 14.4, 3.93], ["W", 3.2, 16.0, 0.0], ["W", -3.2, 19.2, -0.01], ["W", -3.2, 16.0, 7.81], ["W", -1.6, 17.6, 3.9], ["W", 0.0, 19.2, 0.0]]}, "notes_on_the_results": {"doubts": ["In PBEsol and LDA the cells differ so much that the value is over 15% unsure.", "In r²SCAN, PBEsol and LDA a higher range of η moves the value by over 20%.", "In r²SCAN the cells have so few levels near the Fermi level that the extrapolation is doubtful.", "The perfect crystal has few or slow carriers, which so few k-points sample poorly, so with few or weak defects the value may be off severalfold."]}, "run_times": ["relaxations with the learned potential PET-MAD, and not DFT, 4 runs (189 atoms): 30 to 39 s each on 4 vCPUs (AMD EPYC).", "PBEsol relaxation, in VASP, 4 runs (189 atoms): 219 to 541 s each on 32 vCPUs (AMD EPYC).", "r²SCAN single point with optical matrix elements, in VASP, 6 runs (189 atoms): 702 to 2,248 s each on 32 vCPUs (AMD EPYC, Intel Xeon).", "PBEsol single point with optical matrix elements, in VASP, 6 runs (189 atoms): 388 to 1,046 s each on 32 vCPUs (AMD EPYC, Intel Xeon).", "LDA single point with optical matrix elements, in VASP, 6 runs (189 atoms): 657 to 881 s each on 32 vCPUs (AMD EPYC)."]}